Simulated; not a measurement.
{"material": "amorphous SiO₂/largely crystalline HfO₂ with an oxide layer of 50% Gd and 50% Sm, at 3.6×10¹⁴ cations/cm²", "family": "thinner and thicker dipole layers between amorphous silica and largely crystalline hafnia", "design": {"dopant": "Sm", "codopant": "Gd", "share": 50, "cations": 4}, "added_cations_1e14_per_cm2": {"Gd": 1.81, "Sm": 1.81}, "method": "Learned potentials made this structure. NEP89 quenched the two films, and PET-MAD relaxed them, and then, with every mass set to 25 u, melted the middle of the stack at 5000 K, held it at 3200 K for 4.5 ps, cooled it to 1400 K in 9 ps and then to 100 K, and relaxed it. r²SCAN in VASP at 420 eV (PAW, Γ point, dipole correction) then relaxed it for up to 12 steps, towards 0.12 eV/Å. Atoms tagged 0 stayed where the potentials put them, and those tagged 2 moved as one body. A threshold shift is the vacuum step of a blank, which is the same stack with a layer of HfO₂, less this stack's. The learned potential is poor for open 4f shells, so it melted Y in place of Gd, and only the DFT relaxation tells the two apart. There Gd is trivalent, with its 4f electrons held in the core, so their levels are left out of the gap. The learned potential is poor for open 4f shells, so it melted Y in place of Sm, and only the DFT relaxation tells the two apart. There Sm is trivalent, with its 4f electrons held in the core, so their levels are left out of the gap. Our DFT code has no PAW file of Eu, Gd or Yb with 4f in the core, so VASP calculated these cells. The undoped ones are our DFT code's. The blank's layer has as many cations as this one. What HSE06 adds to the blank is taken from a blank with eight. No cell was tested for whether bonds still join the silica to the hafnia.", "check_against_measurements": "At this dose the method failed its check. With La, Al and Y, mean shifts from the blank were 0.165 V off, where predicting no shift gives 0.166, though the three came out in the measured order. From the stack with no layer, which wasn't the check's zero, they were 0.05 V off. The measured values were interpolated or scaled from other doses, and the other elements and quantities are unchecked at this one. Measured with Gd alone, in other stacks: about −0.35 V from a cap of unknown dose, though +0.11 V without the gate's silicon overlayer (Caraveo-Frescas et al., Applied Physics Letters, 2012). No measured shift was compared for Sm.", "limits": "There is no silicon channel, gate metal or fixed charge, and the layer was put at the interface by hand. The potentials have no explicit long-range electrostatics. PET-MAD's energies favour large dipoles more than r²SCAN's do, so it probably exaggerates differences between layers. The slab's free faces can set its gap. The melt's height is fixed by an assumed volume for each oxide, which the added thickness mostly repeats.", "note": "This is one small glass. Its step scatters from glass to glass by 0.6 to 1.2 V, depending on the layer, so only the mean of many is a prediction. A state's shares are of its weight inside VASP's PAW spheres, and another division would give other shares.", "caution": "Some of these results are doubtful; see the notes after them.", "zero_of_the_shifts": "The blank only adds HfO₂ to HfO₂, which should shift nothing, yet its vacuum step lies 0.21 ± 0.05 V from that of the stack with no layer, for an unknown cause. So the zero of these shifts is unsure by about that much, and those from the blank were mostly more negative than the measured ones.", "threshold_shift_of_all_cells_V": {"mean": -0.301, "standard_error": 0.076, "cells": 128, "mean_from_the_stack_with_no_layer": -0.088}, "r2SCAN": {"vacuum_step_hafnia_less_silica_eV": -0.795, "slab_gap_eV": 4.361, "highest_filled_state_shares": {"O": 0.92, "Si": 0.0, "Hf": 0.07, "Sm": 0.0, "Gd": 0.0}, "lowest_empty_state_shares": {"O": 0.19, "Si": 0.01, "Hf": 0.49, "Sm": 0.22, "Gd": 0.09}, "threshold_shift_V": -1.452, "largest_force_left_eV_per_angstrom": 0.088, "dopants": {"Gd": {"effective_coordination_number": 5.37, "oxygen_bond_angstrom": 2.301, "share_of_its_oxygens_on_Si": 0.58, "share_of_its_oxygens_on_Hf": 0.67}, "Sm": {"effective_coordination_number": 5.12, "oxygen_bond_angstrom": 2.362, "share_of_its_oxygens_on_Si": 0.27, "share_of_its_oxygens_on_Hf": 0.82}}, "Si_O_Si_bridges": 43, "oxygens_on_one_Si": 10, "O_O_bonds": 0}, "structure_from_the_learned_potentials": {"cell_angstrom": [10.5, 10.5, 28.0], "elements": "O O O O Si Si O Si Si Si Si O O Si O O O O Si O O O Si O O O Si Si O Si Si Si Si O O O O Si O O O Si O Si O O O O Si O O O O O O Si Si O Si O O O O O Si O O O O Si O O Hf O O O O O O O O O O O O O O Hf O Hf O Hf O O Hf O O O O O Hf Hf O Hf O O O O O Hf O Hf Hf Hf O Hf O Hf O Hf O O O O O O Hf Hf Hf O Hf O O O Hf Hf Hf O O O O Hf Hf O Sm Sm O Gd O O O O Gd O", "tags": "1110011010111111010010010010010001010111011110111000001101001110101001011121111211222112221122121211212122222221122212121212111222121121211211121111111111", "positions_angstrom": [[2.881, 0.333, 10.697], [0.255, 6.457, 13.53], [3.313, 2.056, 12.624], [1.158, 9.436, 7.309], [10.282, 9.322, 8.116], [7.011, 8.418, 13.833], [1.85, 8.379, 11.197], [3.871, 9.848, 6.624], [2.399, 0.767, 12.214], [7.702, 5.45, 6.575], [3.988, 0.16, 9.513], [4.121, 6.976, 10.817], [2.031, 3.371, 10.774], [7.241, 0.905, 13.539], [4.316, 9.089, 12.323], [9.83, 7.446, 11.126], [6.388, 6.367, 6.376], [0.84, 1.311, 12.189], [8.786, 3.986, 8.968], [4.925, 8.612, 6.454], [10.327, 4.304, 9.323], [4.45, 1.598, 8.945], [5.206, 7.167, 7.137], [10.193, 9.568, 12.414], [5.641, 7.363, 8.702], [8.546, 9.056, 5.536], [3.272, 7.901, 11.819], [4.771, 2.083, 7.432], [7.656, 3.997, 5.841], [1.285, 4.56, 9.955], [1.164, 9.407, 5.698], [3.706, 4.853, 8.032], [9.131, 0.048, 5.939], [4.802, 4.944, 9.239], [3.899, 6.18, 7.096], [7.968, 3.68, 10.291], [9.299, 10.493, 7.568], [7.5, 4.711, 11.451], [5.32, 9.927, 10.146], [7.419, 9.965, 14.362], [9.624, 7.906, 7.655], [0.253, 8.764, 11.104], [1.76, 8.946, 15.727], [10.23, 6.166, 12.022], [8.899, 5.241, 12.177], [0.422, 7.996, 5.29], [6.134, 0.632, 12.359], [6.797, 8.63, 12.199], [5.344, 6.318, 9.931], [3.931, 3.467, 7.2], [6.352, 2.299, 7.3], [4.395, 0.877, 6.389], [0.125, 0.099, 5.232], [2.744, 9.601, 5.439], [6.559, 1.913, 14.631], [10.163, 0.606, 13.078], [9.46, 7.758, 6.019], [1.027, 5.6, 11.188], [7.792, 2.586, 6.646], [8.871, 6.288, 5.799], [6.637, 5.962, 10.832], [6.676, 3.86, 12.471], [5.649, 7.932, 14.6], [8.246, 1.367, 5.656], [5.702, 9.717, 11.698], [8.867, 2.793, 7.857], [2.648, 0.83, 17.06], [2.251, 5.004, 8.731], [7.91, 5.144, 8.181], [2.564, 3.476, 12.32], [3.472, 9.816, 8.212], [0.004, 9.509, 9.7], [3.515, 9.059, 14.647], [6.306, 7.508, 17.679], [1.473, 9.499, 22.765], [8.312, 7.552, 14.135], [3.732, 7.491, 16.882], [3.684, 4.593, 12.652], [9.911, 9.484, 17.18], [6.716, 6.001, 22.768], [5.16, 2.168, 17.642], [8.675, 1.282, 12.857], [1.788, 7.748, 20.948], [9.531, 9.504, 22.715], [9.527, 6.008, 22.723], [10.363, 0.367, 14.634], [2.953, 7.358, 13.322], [5.568, 0.751, 22.337], [4.318, 4.258, 20.755], [8.16, 6.004, 21.246], [1.283, 5.763, 15.779], [4.696, 8.084, 18.531], [4.318, 0.751, 20.75], [7.043, 4.253, 20.952], [9.338, 7.771, 18.387], [7.042, 0.752, 20.952], [0.893, 7.732, 18.298], [4.274, 6.011, 22.713], [8.46, 6.019, 19.074], [0.432, 1.082, 18.165], [5.572, 4.252, 22.34], [6.043, 0.821, 16.427], [7.042, 7.753, 20.954], [4.353, 4.128, 18.552], [1.791, 0.751, 20.948], [9.57, 0.752, 20.762], [9.53, 2.502, 22.717], [6.717, 9.503, 22.768], [1.788, 4.255, 20.942], [2.906, 9.5, 21.232], [4.275, 9.504, 22.705], [9.019, 0.658, 18.463], [5.664, 6.332, 16.12], [0.325, 0.75, 22.343], [9.569, 4.255, 20.763], [5.567, 7.752, 22.341], [1.479, 3.848, 13.493], [0.326, 4.251, 22.344], [7.889, 0.781, 16.909], [0.323, 7.75, 22.346], [9.264, 6.981, 16.559], [1.472, 5.997, 22.766], [8.324, 9.397, 19.167], [1.472, 2.504, 22.759], [6.925, 5.195, 15.063], [9.621, 3.814, 16.633], [3.903, 0.839, 18.613], [2.908, 6.002, 21.235], [8.158, 9.503, 21.244], [4.275, 2.503, 22.704], [9.279, 4.293, 18.544], [6.716, 2.502, 22.764], [5.768, 4.926, 17.56], [0.733, 4.705, 18.457], [8.16, 2.502, 21.243], [1.408, 9.754, 17.531], [2.907, 2.504, 21.23], [3.453, 6.032, 19.081], [8.43, 2.537, 19.108], [9.57, 7.749, 20.762], [4.14, 5.425, 15.067], [1.967, 6.105, 17.607], [2.337, 5.583, 14.123], [4.317, 7.751, 20.752], [1.334, 2.817, 17.153], [9.129, 5.44, 15.079], [2.985, 2.563, 19.159], [5.411, 3.848, 14.051], [2.935, 9.502, 19.034], [2.447, 10.199, 13.403], [5.325, 10.008, 17.993], [4.694, 10.413, 15.268], [10.018, 8.745, 15.032], [2.977, 4.251, 17.16]]}, "structure_after_r2SCAN": {"cell_angstrom": [10.5, 10.5, 28.0], "elements": "O O O O Si Si O Si Si Si Si O O Si O O O O Si O O O Si O O O Si Si O Si Si Si Si O O O O Si O O O Si O Si O O O O Si O O O O O O Si Si O Si O O O O O Si O O O O Si O O Hf O O O O O O O O O O O O O O Hf O Hf O Hf O O Hf O O O O O Hf Hf O Hf O O O O O Hf O Hf Hf Hf O Hf O Hf O Hf O O O O O O Hf Hf Hf O Hf O O O Hf Hf Hf O O O O Hf Hf O Sm Sm O Gd O O O O Gd O", "tags": "1110011010111111010010010010010001010111011110111000001101001110101001011121111211222112221122121211212122222221122212121212111222121121211211121111111111", "positions_angstrom": [[2.888, 0.303, 10.69], [0.252, 6.472, 13.472], [3.262, 2.004, 12.632], [1.158, 9.436, 7.309], [10.282, 9.322, 8.116], [6.964, 8.306, 13.737], [1.821, 8.327, 11.151], [3.871, 9.848, 6.624], [2.386, 0.688, 12.21], [7.702, 5.45, 6.575], [3.989, 0.157, 9.504], [4.108, 6.932, 10.784], [1.962, 3.297, 10.727], [7.229, 0.804, 13.503], [4.283, 9.051, 12.262], [9.799, 7.394, 11.058], [6.388, 6.367, 6.376], [0.825, 1.227, 12.162], [8.786, 3.986, 8.968], [4.925, 8.612, 6.454], [10.32, 4.333, 9.288], [4.45, 1.598, 8.945], [5.206, 7.167, 7.137], [10.178, 9.487, 12.407], [5.641, 7.363, 8.702], [8.546, 9.056, 5.536], [3.247, 7.858, 11.774], [4.771, 2.083, 7.432], [7.656, 3.997, 5.841], [1.275, 4.536, 9.933], [1.164, 9.407, 5.698], [3.706, 4.853, 8.032], [9.131, 0.048, 5.939], [4.823, 4.928, 9.215], [3.899, 6.18, 7.096], [7.975, 3.646, 10.281], [9.299, 10.493, 7.568], [7.48, 4.665, 11.439], [5.321, 9.909, 10.097], [7.413, 9.839, 14.277], [9.624, 7.906, 7.655], [0.227, 8.714, 11.074], [1.746, 8.766, 15.632], [10.208, 6.139, 11.982], [8.894, 5.185, 12.159], [0.422, 7.996, 5.29], [6.112, 0.566, 12.329], [6.752, 8.553, 12.108], [5.351, 6.302, 9.919], [3.931, 3.467, 7.2], [6.352, 2.299, 7.3], [4.395, 0.877, 6.389], [0.125, 0.099, 5.232], [2.744, 9.601, 5.439], [6.571, 1.802, 14.606], [10.148, 0.534, 13.061], [9.46, 7.758, 6.019], [1.02, 5.553, 11.188], [7.792, 2.586, 6.646], [8.871, 6.288, 5.799], [6.643, 5.928, 10.815], [6.639, 3.807, 12.437], [5.594, 7.831, 14.496], [8.246, 1.367, 5.656], [5.677, 9.668, 11.644], [8.867, 2.793, 7.857], [2.657, 0.604, 16.921], [2.251, 5.004, 8.731], [7.91, 5.144, 8.181], [2.474, 3.395, 12.281], [3.472, 9.816, 8.212], [-0.016, 9.505, 9.699], [3.517, 8.956, 14.598], [6.269, 7.362, 17.57], [1.481, 9.324, 22.626], [8.247, 7.415, 14.012], [3.716, 7.358, 16.781], [3.576, 4.538, 12.577], [9.916, 9.31, 17.104], [6.724, 5.826, 22.629], [5.142, 2.016, 17.547], [8.659, 1.196, 12.819], [1.796, 7.574, 20.81], [9.539, 9.329, 22.577], [9.535, 5.833, 22.584], [10.356, 0.315, 14.618], [2.932, 7.297, 13.265], [5.576, 0.576, 22.198], [4.326, 4.084, 20.616], [8.168, 5.83, 21.107], [1.224, 5.547, 15.689], [4.672, 7.94, 18.43], [4.326, 0.576, 20.611], [7.051, 4.078, 20.813], [9.332, 7.605, 18.275], [7.05, 0.578, 20.813], [0.883, 7.546, 18.174], [4.282, 5.836, 22.574], [8.456, 5.846, 18.95], [0.439, 0.91, 18.016], [5.58, 4.078, 22.201], [6.039, 0.672, 16.368], [7.05, 7.578, 20.816], [4.315, 3.948, 18.424], [1.799, 0.576, 20.809], [9.578, 0.578, 20.623], [9.538, 2.328, 22.578], [6.724, 9.328, 22.629], [1.796, 4.08, 20.804], [2.914, 9.326, 21.093], [4.283, 9.329, 22.566], [9.042, 0.482, 18.354], [5.592, 6.224, 16.027], [0.333, 0.576, 22.204], [9.577, 4.08, 20.624], [5.575, 7.577, 22.202], [1.393, 3.764, 13.462], [0.334, 4.077, 22.205], [7.88, 0.604, 16.83], [0.331, 7.575, 22.208], [9.234, 6.841, 16.444], [1.48, 5.823, 22.627], [8.328, 9.225, 19.045], [1.48, 2.33, 22.62], [6.814, 5.09, 14.946], [9.532, 3.61, 16.536], [3.872, 0.679, 18.488], [2.916, 5.828, 21.096], [8.166, 9.328, 21.105], [4.283, 2.329, 22.565], [9.267, 4.117, 18.451], [6.724, 2.328, 22.625], [5.685, 4.773, 17.399], [0.693, 4.552, 18.304], [8.168, 2.328, 21.104], [1.405, 9.573, 17.426], [2.915, 2.329, 21.091], [3.415, 5.851, 18.952], [8.442, 2.353, 18.996], [9.578, 7.575, 20.623], [4.051, 5.346, 14.98], [1.937, 5.918, 17.499], [2.287, 5.525, 14.039], [4.325, 7.576, 20.613], [1.244, 2.652, 16.803], [9.071, 5.236, 14.939], [2.996, 2.39, 19.043], [5.315, 3.697, 14.006], [2.929, 9.334, 18.918], [2.427, 10.112, 13.386], [5.302, 9.852, 17.874], [4.71, 10.316, 15.15], [9.995, 8.591, 14.927], [2.953, 4.079, 17.032]]}, "notes_on_the_results": {"known_limit": "Where our DFT code holds a lanthanide's 4f shell in the core, it uses pslibrary's PAW files with an added f projector. That projector was set by agreement with VASP, so a repeat in VASP isn't wholly independent. "}, "run_times": ["melt and quench of 2 cells with the learned potential PET-MAD, 64 runs (154 atoms): 2,703 to 4,880 s each on 4 vCPUs (AMD EPYC).", "r²SCAN relaxation in VASP, 128 runs (154 atoms): 825 to 3,685 s each on 16 vCPUs (AMD EPYC, Intel Xeon).", "HSE06 single point in VASP, 4 runs (154 atoms): 1,452 to 1,565 s each on 16 vCPUs (AMD EPYC)."]}